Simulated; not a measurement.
{"formula": "K2HfBr2Cl4", "space_group": "C2/m", "property": "effective masses", "method": {"name": "r²SCAN+rVV10 without spin–orbit coupling or phonons, as the bare bands' conductivity masses, averaged over each edge's carriers at 300 K", "program": "The DFT code and BoltzTraP2 26.3.1", "known_error": "We have no test on bands as narrow as its holes', whose masses depend strongly on the functional, and whose real carriers often hop as small polarons, while in our tests the electrons' masses of 12 semiconductors were 8% off HSE06's."}, "notes": ["A carrier's mass is the harmonic mean over directions.", "The distance to the next band is the least at one k-point, among the states within 0.1 eV of the edge.", "Coordinates of k are in the reciprocal axes of the conventional cell.", "The remaining notes are on the crystal's structure and ground state.", "The gap of a halide in r²SCAN+rVV10 is typically 25 to 35% too narrow, by our tests.", "With spin–orbit coupling a gap in r²SCAN+rVV10 is usually too narrow, so it needn't be nearer the real one than the gap without."], "values": {"electron_mass_mₑ": 2.6, "electron_masses_by_direction_mₑ": {"at 3° from the normal to the bc plane": 1.7, "at 3° from c": 3.5, "along b": 3.7}, "electron_density_of_states_mass_mₑ": 6.9, "effective_density_of_conduction_states_at_300_K_per_cm3": 4.6e+20, "conduction_bottom_at": "Γ", "distance_to_the_next_conduction_band_eV": 0.0, "hole_mass_mₑ": 3.7, "hole_masses_by_direction_mₑ": {"at 9° from the normal to the bc plane": 2.1, "at 9° from c": 5.6, "along b": 6.4}, "hole_density_of_states_mass_mₑ": 9.9, "effective_density_of_valence_states_at_300_K_per_cm3": 7.8e+20, "valence_top_at": "near k = (0.1, 0, −0.16)", "distance_to_the_next_valence_band_eV": 0.0}, "structure": {"cell": {"a": 12.504, "b": 7.031, "c": 7.184, "beta": 124.89}, "sites": [["K", "4i", 0.2472, 0, 0.7728], ["Hf", "2a", 0, 0, 0], ["Br", "4i", 0.2503, 0, 0.3182], ["Cl", "8j", 0.0339, 0.2445, 0.7965]], "relaxed_in": "r²SCAN+rVV10", "starting_structure": "a calculated one, made by putting other elements into a structure from the Materials Project or the Crystallography Open Database and relaxing it with the learned potential PET-OMat"}, "ground_state": {"method": "r²SCAN+rVV10", "program": "dft", "energy_above_hull_meV_per_atom": 6, "magnetic_order": "none"}, "run_times": {"this_property": ["r²SCAN+rVV10 single point with band energies, 5 runs (9 atoms, 48 k-points): from 6 s (bands at 58 k-points) to 35 s (bands at 320 k-points) on 16 vCPUs, summing to 80 s.", "r²SCAN+rVV10 single point with band energies, 2 runs (9 atoms, 48 k-points): 9 s (bands at 1 k-point) and 14 s (bands at 12 k-points) on 4 vCPUs (Intel Xeon).", "BoltzTraP2, band interpolation and Boltzmann transport (9 atoms, 9 bands, 590 irreducible k-points): 29 s on 4 vCPUs (Intel Xeon).", "Together these used 25 vCPU-minutes."]}}